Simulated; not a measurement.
{"formula": "Ag3BO3", "space_group": "R-3c", "property": "point defect", "of": {"defect": "B vacancy"}, "method": {"name": "r²SCAN supercell at one k-point, searched from several starting structures in PBEsol, corrected for its size, and set against HSE06's band edges", "program": "VASP 6.6.1, with our DFT code for the band edges and the permittivity, and pydefect 0.10.1 for the correction", "known_error": "This sort of defect wasn't checked systematically, but donors' levels deeper than 0.1 eV were 0.4 eV from measured ones on average, and anion vacancies' 0.6 eV, and localised holes were up to 0.8 eV too deep; formation energies were 0.5 eV off for Schottky and Frenkel pairs, nearly all in halides, and a like calculation of neutral oxygen vacancies was 0.8 eV off."}, "notes": ["Charges from +3 to −3 were calculated, in a supercell of 56 atoms whose images lie 9.9 Å apart. There, at one mean-value k-point, away from Γ, VASP relaxed 43 defect structures with PBEsol, and then, with r²SCAN, the best at each charge that the defect held. A relaxation stops, often at its first step in the second functional, once it is predicted to gain under 4 meV more in the first or 8 meV in the second, and that gain is counted. One that runs out of steps may have up to 50 meV left. The size correction (after Kumagai and Oba) uses a static permittivity of 9.0 to 14.2 by axis.", "The remaining notes are on the crystal's structure and ground state.", "r²SCAN puts Cu's and Ag's filled d levels too high, so such a compound's gap is typically 0.8 to 1.5 eV too narrow, and can close."], "caution": "Some of these results are doubtful; see the notes after them.", "values": {"host_band_gap_eV": 2.21, "stable_charges": [2, 1, 0, -1, -2, -3], "transition_levels": [{"charges": "+2/+1", "above_valence_band_eV": 0.35, "below_conduction_band_eV": 1.87}, {"charges": "+1/0", "above_valence_band_eV": 0.94, "below_conduction_band_eV": 1.27}, {"charges": "0/-1", "above_valence_band_eV": 1.43, "below_conduction_band_eV": 0.79}, {"charges": "-1/-2", "above_valence_band_eV": 1.89, "below_conduction_band_eV": 0.32}, {"charges": "-2/-3", "above_valence_band_eV": 2.07, "below_conduction_band_eV": 0.15, "kind": "hole localised at the defect"}], "formation_energy_with_fermi_level_at_valence_band_top_eV": {"+2": 1.42, "+1": 1.77, "0": 2.71, "-1": 4.13, "-2": 6.03, "-3": 8.1}, "formation_energy_with_fermi_level_in_mid_gap_eV": 2.71, "growth_for_these_energies": {"chemical_potentials_from_elements_at_0_K_eV": {"B": -5.99}, "in_equilibrium_with": ["solid Ag₃O from the Materials Project", "solid Ag₃B₅O₉ from the Materials Project"]}, "unpaired_electrons": {"+2": 1, "+1": 2, "0": 1, "-1": 0, "-2": 1, "-3": 0}, "capture_of_a_carrier": {"charge_before": 1, "captures": "electron", "zero_phonon_line_eV": 1.27, "relaxation_energy_eV": 0.43, "mean_phonon_energy_meV": 65, "huang_rhys_factor": null, "classical_barrier_to_nonradiative_capture_eV": 0.42, "emission_peak_if_radiative_eV": 0.84, "emission_width_at_300_K_eV": 0.43}}, "structure": {"cell": {"a": 9.93, "c": 13.399}, "sites": [["Ag", "36f", 0.0025, 0.4945, 0.1232], ["B", "12c", 0, 0, 0.1252], ["O", "36f", 0.0093, 0.143, 0.1247]], "relaxed_in": "r²SCAN", "starting_structure": "a measured one from the Crystallography Open Database"}, "ground_state": {"method": "r²SCAN", "program": "our DFT code", "energy_above_hull_meV_per_atom": 0, "magnetic_order": "none"}, "notes_on_the_results": {"notes": ["Aligned by the mean electrostatic potential, HSE06's valence-band top lies 0.73 eV below r²SCAN's, and its conduction-band bottom 0.28 eV above r²SCAN's, whose gap is 1.20 eV with the supercell's settings. Unless it is said below, a deep level stays put while those edges move, so its depth changes by that edge's shift.", "At the level (−2/−3) the hole is localised on and around one Ag (one with 3 O neighbours). Its energy is taken from the orbital that it empties, in the distorted cell with that orbital filled, since r²SCAN would spread it out, and moves with the valence-band top from r²SCAN to HSE06.", "At a charge of −3, its 3 nearest O (at first 1.38 Å away) move about 0.4 Å outwards. At a charge of −1, its 3 nearest O (at first 1.38 Å away) move by up to 0.5 Å outwards and 0.3 Å inwards, and two O have formed a bond of 1.49 Å. At a charge of 0, with one unpaired electron and 81% of the atoms' spin on three O, one O atom nearby moves 1.3 Å, and then has 1 O at 1.38 Å, while one other O atom moves 0.7 Å. At a charge of +1, with two unpaired electrons and 72% of the atoms' spin on three O and one Ag, one O atom nearby moves 1.0 Å, and then has 1 O at 1.37 Å, while one other O atom moves 0.9 Å. At a charge of +2, with one unpaired electron and 54% of the atoms' spin on three O and one Ag, one O atom nearby moves 1.6 Å, into the empty site, and then has 2 O at 1.41 Å. At a charge of −2 the defect has the localised hole. 49% of its orbital is on one Ag, with 27% in all on two O nearby. The Ag's 3 bonds to O, of 2.20 to 2.48 Å, change by between −0.36 and +0.01 Å. The Ag moves 0.22 Å out of the plane of those three.", "By these energies the crystal can't form from O₂ at 1000 K and 1 bar (−1.10 eV for O), so the growth that needs the least of that gas is taken, whether or not it is the best.", "At a charge of +1 the defect can capture an electron from the conduction-band bottom, which frees 1.27 eV. The atoms then move, by 4.9 amu^½ Å in mass-weighted distance, and give 0.43 eV to phonons, so the emission peaks at 0.84 eV. Of that relaxation, 0.19 eV is the correction for the cell's size, mostly for the ions' polarisation beyond it. The motion and its forces are only those within the cell. By the forces that set off that motion, the phonons' mean energy is 65 meV, and so the Huang–Rhys factor is 6.6. That makes the band 0.39 eV wide at half its height in the cold, and 0.43 eV at 300 K. The two states' parabolas cross 0.42 eV up, which is the classical barrier to capture without light. Any error in HSE06's gap passes into these energies. Stiff modes rule the phonons' mean energy, and far softer ones the atoms' motion, so that Huang–Rhys factor can't be trusted. In our tests in GaN, this method's emission peaks were 0.15 to 0.9 eV too low.", "At a charge of +1 and 0 at least one starting structure didn't settle, or rearranged the whole cell, and is left out. At a charge of −1 or above, the vacancy's holes can bond the anions around it in many ways. So further starting structures brought those anions together, or moved one towards the empty site. The most promising new structures, if any, were also relaxed in r²SCAN, and count where it finds them clearly lower. A still lower one isn't ruled out.", "These numbers aren't settled, and are only for information. With the Fermi level at the valence-band top, the formation energy came out at 2.84 eV at a charge of +3.", "The size correction reaches 2.0 eV, so the energy at a charge of −3 is less sure. The level (+2/+1) lies inside r²SCAN's own valence band, and would leave the gap if it moved with that edge to HSE06's. The charge −2 is stable by only 0.09 eV, which is within this method's error, so it may not be stable at all. Each charge's spin was chosen at a k-point that splits degenerate levels, and in PBEsol unless another came close there, so a higher one may be the true one. Only the nearest neighbours are listed, so longer bonds may be left out."]}, "run_times": {"this_property": ["Our DFT code, r²SCAN single point (28 atoms, 32 k-points): 12 s on 4 vCPUs (AMD EPYC).", "Our DFT code, HSE06 single point with band energies (28 atoms, 50 k-points, bands at 2 k-points): 3.4 min on 16 vCPUs (AMD EPYC).", "Our DFT code, r²SCAN single point with band energies (28 atoms, 54 k-points, bands at 4 k-points): 17 s on 4 vCPUs (AMD EPYC).", "Our DFT code, r²SCAN DFPT Γ-point phonons, permittivity and Born charges with their ground state (28 atoms, 80 k-points, further k-points of its own for the field's response): 3.0 min on 16 vCPUs (AMD EPYC).", "pydefect, finite-size charge corrections, 57 runs: 2 to 6 s each on 4 vCPUs, summing to 2.8 min.", "Its runs, timed or not, include those on the perfect crystal, and any on an element, but not those behind its hull of competing phases."]}}